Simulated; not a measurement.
{"material": "amorphous Si₆₅Al₃₀Ca₅ oxynitride with 52% N", "family": "silicate glasses and oxynitrides", "design": {"base": "Si", "second": "Ca", "second_percent": 5, "third": "Al", "third_percent": 30, "fourth": null, "fourth_percent": 0, "nitrogen": 52}, "nominal_atomic_percent": {"Al": 12.35, "Ca": 2.06, "N": 30.59, "O": 28.24, "Si": 26.76}, "method": "One cell of this glass, which learned potentials quenched from the melt and DFT then relaxed. One cell's values scatter about the glass's. Springs kept the hot anions from pairing. So fast a quench leaves more disorder than a real glass has, and the composition may really crystallise or unmix. VASP then calculated the cells in r²SCAN+rVV10 at one k-point, without spin. A cell counts as relaxed if no force is over 0.15 eV/Å. A learned potential proposes how the ions follow a strain or a field, and directions in which it slides are pinned. That can leave one cell's modulus a fifth too high. The moduli are Voigt's averages, an upper bound. Neighbours are counted within 1.32 times the cation's usual distance to its three nearest anions, and their means are over the cations. The mean bond length averages each kind of bond's median. The formation energy is from the elements' crystals and molecules, whose runs had their own cutoff and k-meshes, with no correction. The electrons' responses are plain r²SCAN's. The spectrum is of independent electrons on a finer mesh, with the empty bands raised by HSE06's shift. Tauc's line is fitted where α is 30,000 to 200,000 per cm, and no gap is given where it ends well below the cells' lowest transitions. The index is at 633 nm, from ε∞ in a finite field, with that spectrum's dispersion.", "check_against_measurements": {"summary": "Against measurements on dense films and bulk glasses of oxides and oxynitrides, this method's mean error, and its root-mean-square error in a change, were: density 1% low and 5% (45 cases); Young's modulus 18% low and 21% (29 cases); index 1% high and 3% (34 cases); dielectric constant κ 3% low and 37% (76 cases); Tauc gap 13% low and 23% (31 cases, and 1 with no value). Over amorphous materials of all sorts, they were 1% high and 2% for 50 bond lengths, and 1% high and 13% for 53 coordination numbers. No formation energy or thermal conductivity was compared.", "properties": {"density": {"bar": "met", "least_change_taken_as_resolved": "12%"}, "Young's modulus": {"bar": "missed, with an error in a change of 21% (23% among films), against a bar of 11% and 64% for predicting no change", "least_change_taken_as_resolved": "26%"}, "refractive index": {"bar": "missed, with an error in a change of 4.1% among films, against a bar of 3.5% and 19% for predicting no change", "least_change_taken_as_resolved": "7%"}, "dielectric constant κ": {"bar": "missed, with an error in a change of 37% (45% among films), against a bar of 15% and 90% for predicting no change", "least_change_taken_as_resolved": "45%"}, "Tauc gap": {"bar": "missed, with an error in a change of 23%, against a bar of 9% and 39% for predicting no change", "least_change_taken_as_resolved": "26%"}, "mean bond length": {"bar": "missed, with an error in a change of 2.7% among films, against a bar of 2% and 22% for predicting no change", "least_change_taken_as_resolved": "4%"}, "mean coordination number": {"bar": "missed, with an error in a change of 13% (15% among films), against a bar of 10% and 69% for predicting no change", "least_change_taken_as_resolved": "17%"}}}, "atoms_in_the_cell": {"Al": 12, "Ca": 2, "N": 30, "O": 29, "Si": 27}, "density_g_per_cm3": 2.87, "youngs_modulus_gpa": 176.941, "mean_coordination": 4.049, "mean_bond_length_angstrom": 1.783, "formation_energy_ev_per_atom": -2.029, "static_dielectric_constant": 7.793, "refractive_index": 1.822, "tauc_gap_ev": 4.948, "bulk_modulus_gpa": 114.363, "shear_modulus_gpa": 71.225, "electronic_dielectric_constant": 3.245, "hse06_gap_between_levels_at_gamma_ev": 4.158, "failures": [], "structure_from_the_learned_potential": {"cubic_cell_side_angstrom": 10.59, "positions_angstrom": {"Al": [[8.715, 9.928, 7.823], [7.201, 8.291, 4.007], [5.615, 4.156, 0.247], [2.442, 10.451, 0.227], [10.349, 0.822, 0.942], [9.755, 2.144, 3.747], [6.172, 3.596, 3.168], [7.841, 8.148, 10.212], [6.339, 6.108, 6.142], [0.369, 6.262, 0.87], [3.599, 9.967, 8.04], [7.747, 4.549, 8.452]], "Ca": [[0.874, 3.326, 0.047], [4.935, 9.827, 1.006]], "N": [[1.685, 9.947, 7.63], [3.236, 6.375, 2.715], [7.251, 7.783, 5.991], [6.987, 10.373, 7.406], [8.909, 8.474, 3.447], [0.458, 4.004, 6.459], [8.748, 1.514, 0.165], [6.613, 0.499, 2.132], [4.975, 5.743, 0.83], [1.077, 7.89, 3.669], [1.755, 2.061, 7.844], [4.639, 9.046, 6.686], [3.088, 2.054, 5.768], [3.095, 2.24, 3.149], [9.342, 3.49, 8.737], [6.16, 5.278, 7.752], [9.031, 5.719, 7.563], [8.27, 9.467, 0.757], [0.619, 1.934, 4.825], [8.559, 8.271, 8.552], [4.547, 1.056, 8.043], [9.745, 0.755, 8.155], [1.004, 0.739, 10.174], [2.082, 6.28, 0.143], [5.743, 2.097, 4.275], [5.991, 7.31, 2.89], [9.667, 6.15, 4.594], [7.73, 4.511, 2.492], [0.337, 2.021, 2.247], [10.148, 8.255, 6.267]], "O": [[4.969, 4.703, 3.713], [4.692, 3.745, 9.496], [7.193, 5.079, 4.988], [1.644, 5.307, 4.666], [2.968, 3.946, 1.079], [2.311, 7.774, 6.153], [6.049, 8.121, 0.075], [3.517, 1.258, 0.717], [3.907, 3.776, 7.204], [2.686, 9.353, 1.653], [7.227, 2.159, 8.492], [3.528, 9.614, 9.738], [0.76, 5.491, 2.357], [5.325, 3.041, 1.606], [7.306, 4.311, 10.34], [1.173, 7.394, 8.384], [3.587, 8.778, 4.081], [7.676, 6.551, 0.749], [8.291, 1.335, 4.108], [1.81, 10.561, 3.771], [4.692, 6.747, 5.208], [10.025, 7.656, 0.952], [1.006, 4.921, 8.842], [6.366, 0.346, 10.052], [9.562, 3.859, 4.234], [6.51, 9.898, 4.666], [9.777, 4.975, 0.473], [3.527, 5.994, 8.434], [10.561, 10.01, 1.957]], "Si": [[6.289, 9.311, 6.333], [9.44, 8.885, 1.83], [1.499, 1.524, 3.421], [4.621, 4.772, 8.246], [3.493, 2.212, 7.436], [3.758, 8.159, 5.575], [4.733, 6.282, 3.549], [8.824, 1.937, 9.064], [10.293, 4.564, 7.873], [8.438, 5.075, 3.976], [0.878, 0.66, 8.461], [7.529, 0.413, 0.713], [6.081, 6.952, 1.194], [6.815, 0.807, 3.741], [8.254, 4.982, 0.934], [1.357, 2.507, 6.189], [3.296, 5.633, 1.143], [10.115, 7.828, 4.482], [2.209, 9.141, 3.19], [4.092, 2.192, 4.482], [6.178, 0.877, 8.475], [1.148, 8.43, 7.117], [2.039, 6.201, 9.049], [3.715, 2.561, 1.603], [0.134, 4.834, 5.04], [8.826, 7.367, 7.156], [1.684, 6.298, 3.373]]}}, "structure_relaxed_by_dft": {"cubic_cell_side_angstrom": 10.579, "positions_angstrom": {"Al": [[8.694, 9.939, 7.854], [7.185, 8.283, 3.998], [5.609, 4.136, 0.232], [2.435, 10.425, 0.227], [10.34, 0.817, 0.948], [9.749, 2.133, 3.742], [6.171, 3.578, 3.158], [7.843, 8.127, 10.211], [6.333, 6.104, 6.143], [0.372, 6.263, 0.861], [3.592, 9.964, 8.023], [7.742, 4.536, 8.445]], "Ca": [[0.865, 3.32, 0.025], [4.928, 9.808, 0.989]], "N": [[1.682, 9.95, 7.605], [3.239, 6.362, 2.712], [7.248, 7.784, 5.997], [6.979, 10.382, 7.4], [8.897, 8.461, 3.445], [0.452, 3.997, 6.454], [8.743, 1.509, 0.172], [6.582, 0.496, 2.127], [4.972, 5.726, 0.822], [1.082, 7.881, 3.667], [1.751, 2.068, 7.851], [4.634, 9.04, 6.682], [3.084, 2.052, 5.771], [3.094, 2.264, 3.153], [9.346, 3.498, 8.744], [6.161, 5.275, 7.753], [9.018, 5.716, 7.556], [8.247, 9.457, 0.769], [0.62, 1.925, 4.824], [8.56, 8.272, 8.551], [4.536, 1.067, 8.046], [9.734, 0.777, 8.136], [0.993, 0.72, 10.164], [2.087, 6.287, 0.14], [5.735, 2.088, 4.275], [5.985, 7.295, 2.886], [9.668, 6.137, 4.579], [7.725, 4.5, 2.488], [0.342, 2.025, 2.244], [10.146, 8.236, 6.258]], "O": [[4.964, 4.68, 3.71], [4.666, 3.738, 9.481], [7.182, 5.083, 4.982], [1.649, 5.276, 4.65], [2.957, 3.942, 1.065], [2.312, 7.756, 6.155], [6.042, 8.104, 0.056], [3.496, 1.246, 0.729], [3.906, 3.786, 7.185], [2.688, 9.326, 1.647], [7.222, 2.181, 8.492], [3.521, 9.598, 9.719], [0.767, 5.483, 2.341], [5.318, 3.031, 1.596], [7.301, 4.3, 10.327], [1.165, 7.402, 8.383], [3.591, 8.753, 4.076], [7.671, 6.542, 0.751], [8.284, 1.319, 4.083], [1.848, 10.561, 3.766], [4.694, 6.733, 5.213], [10.012, 7.656, 0.939], [1.012, 4.926, 8.83], [6.36, 0.35, 10.04], [9.543, 3.84, 4.237], [6.497, 9.886, 4.666], [9.771, 4.977, 0.461], [3.526, 6.006, 8.417], [10.546, 10.002, 1.969]], "Si": [[6.286, 9.304, 6.34], [9.425, 8.877, 1.832], [1.506, 1.529, 3.421], [4.617, 4.778, 8.234], [3.486, 2.223, 7.435], [3.757, 8.141, 5.575], [4.731, 6.263, 3.547], [8.821, 1.95, 9.065], [10.284, 4.568, 7.866], [8.431, 5.068, 3.974], [0.872, 0.663, 8.455], [7.516, 0.416, 0.717], [6.068, 6.942, 1.186], [6.795, 0.801, 3.738], [8.251, 4.97, 0.931], [1.355, 2.507, 6.189], [3.293, 5.627, 1.138], [10.105, 7.819, 4.48], [2.213, 9.127, 3.189], [4.086, 2.213, 4.49], [6.169, 0.895, 8.467], [1.144, 8.427, 7.106], [2.041, 6.21, 9.04], [3.704, 2.559, 1.601], [0.136, 4.814, 5.03], [8.823, 7.366, 7.154], [1.686, 6.285, 3.37]]}}, "run_times": ["melt and quench on the learned potential PET-MAD-S 1.6 (with VASP's single points, to correct its pressure), 6 runs (97 to 102 atoms): 4,993 to 6,360 s each on 4 vCPUs (Intel Xeon).", "r²SCAN+rVV10 relaxation in VASP, 6 runs (97 to 102 atoms): 208 to 379 s each on 16 vCPUs (AMD EPYC, Intel Xeon).", "r²SCAN response to a field in VASP, 4 runs (97 to 102 atoms): 486 to 1,050 s each on 16 vCPUs (AMD EPYC, Intel Xeon).", "r²SCAN+rVV10 force constants in VASP, 4 runs (97 to 102 atoms): 422 to 599 s each on 16 vCPUs (AMD EPYC).", "r²SCAN+rVV10 elastic constants in VASP, 6 runs (97 to 102 atoms): 570 to 903 s each on 16 vCPUs (AMD EPYC, Intel Xeon).", "HSE06 levels in VASP, 4 runs (97 to 102 atoms): 101 to 252 s each on 16 vCPUs (AMD EPYC, Intel Xeon).", "r²SCAN optical spectrum in VASP, 4 runs (97 to 102 atoms): 428 to 534 s each on 16 vCPUs (AMD EPYC, Intel Xeon)."]}